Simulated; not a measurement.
{"formula": "Rb2AgAsCl6", "space_group": "Fm-3m", "property": "Bader charges", "method": {"name": "r²SCAN+rVV10, with Bader's analysis of the density", "program": "our DFT code", "known_error": "In our tests on over 100 crystals, our DFT code's and VASP's mean charges of an element differed by 0.01 e in the median, and by about 0.3 e at most, in perchlorates, where our DFT code's match a calculation with all the electrons."}, "notes": ["A Bader charge is not an oxidation state: in a salt it's usually smaller, and in an alloy it also counts how the atoms share the space.", "Our own script averages the atoms' charges, and gives any maximum of the density on a bond between two like atoms of a non-metal or metalloid to those atoms.", "The remaining notes are on the crystal's structure and ground state.", "r²SCAN+rVV10 puts Cu's and Ag's filled d levels too high, so such a compound's gap is typically 1 to 2 eV too narrow, and can close."], "values": {"mean_charges_e": {"Rb": 0.89, "Ag": 0.66, "As": 1.32, "Cl": -0.63}, "mean_basin_volumes_Å3": {"Rb": 28.9, "Ag": 17.5, "As": 13.8, "Cl": 29.9}}, "structure": {"cell": {"a": 10.244}, "sites": [["Rb", "8c", 0.25, 0.25, 0.25], ["Ag", "4a", 0, 0, 0], ["As", "4b", 0.5, 0.5, 0.5], ["Cl", "24e", 0.2572, 0, 0]], "relaxed_in": "r²SCAN+rVV10", "starting_structure": "a calculated one from the Open Quantum Materials Database"}, "ground_state": {"method": "r²SCAN+rVV10", "program": "our DFT code", "energy_above_hull_meV_per_atom": 8, "magnetic_order": "none"}, "run_times": {"this_property": ["Our DFT code, r²SCAN+rVV10 single point with Bader charges (10 atoms, 5×5×5 k-mesh): 20 s on 4 vCPUs (Intel Xeon)."]}}